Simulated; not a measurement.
{"formula": "LiFe2OF5", "space_group": "Pc", "property": "effective masses", "method": {"name": "r²SCAN+U without spin–orbit coupling or phonons, as the bare bands' conductivity masses, averaged over each edge's carriers at 300 K", "program": "The DFT code and BoltzTraP2 26.3.1"}, "notes": ["A carrier's mass is the harmonic mean over directions.", "The distance to the next band is the least at one k-point, among the states within 0.1 eV of the edge.", "A density-of-states mass is that of one band with both spins which would hold as many carriers.", "The moments are held in their order, which a real crystal may have lost at 300 K. Another order, even of nearly the same energy, can halve or double a heavy mass.", "Values are capped at 50 mₑ. A heavier mass is only rough, and the interpolation's noise can make it far too light.", "These masses can depend strongly on the U, and with the same U two codes differed by a quarter in one of our tests. Real carriers in such a crystal may hop as small polarons, which are left out.", "Coordinates of k are in the reciprocal axes of the conventional cell.", "The remaining notes are on the crystal's structure and ground state.", "In our tests on five chlorides and bromides, the gap in r²SCAN with a U was up to 1.5 eV too narrow. We have tested no fluoride, whose gap may be several eV too narrow.", "r²SCAN+U can choose the wrong magnetic order, or give one to a crystal that really has none."], "caution": "Some of these results are doubtful; see the notes after them.", "values": {"electron_mass_mₑ": "over 50", "electron_masses_by_direction_mₑ": {"normal to the ab plane": 31, "along b": "over 50", "along a": "over 50"}, "electron_density_of_states_mass_mₑ": 16, "effective_density_of_conduction_states_at_300_K_per_cm3": 1.6e+21, "conduction_bottom_at": "Γ", "distance_to_the_next_conduction_band_of_its_spin_eV": 0.0, "distance_to_the_conduction_bottom_of_the_other_spin_eV": 0.1, "hole_mass_mₑ": 7.3, "hole_masses_by_direction_mₑ": {"along b": 5.8, "at 10° from a": 5.9, "at 10° from the normal to the ab plane": 14}, "hole_density_of_states_mass_mₑ": 7.1, "effective_density_of_valence_states_at_300_K_per_cm3": 4.7e+20, "valence_top_at": "zone-boundary point k = (0.5, 0, 0)", "distance_to_the_next_valence_band_of_its_spin_eV": 0.0, "distance_to_the_valence_top_of_the_other_spin_eV": 0.01}, "structure": {"cell": {"a": 4.654, "b": 4.655, "c": 10.182, "beta": 116.93}, "sites": [["Li", "2a", 0, 0.2477, 0], ["Fe", "2a", 0.2977, 0.2777, 0.3352], ["Fe", "2a", 0.6854, 0.2596, 0.682], ["O", "2a", 0.0188, 0.445, 0.8285], ["F", "2a", 0.3092, 0.0629, 0.506], ["F", "2a", 0.3612, 0.4528, 0.1714], ["F", "2a", 0.6039, 0.0341, 0.826], ["F", "2a", 0.6872, 0.4417, 0.5035], ["F", "2a", 0.96, 0.0551, 0.1702]], "relaxed_in": "r²SCAN+U (U = 2.5 eV on Fe)", "starting_structure": "a calculated one from the Materials Project"}, "ground_state": {"method": "r²SCAN+U", "program": "dft", "energy_above_hull_meV_per_atom": 29, "magnetic_order": "ferrimagnetic"}, "notes_on_the_results": {"notes": ["Electrons, whose edge lies at Γ: 30.7 mₑ normal to the ab plane, 85 along b and 85 along a, with a harmonic mean of 53. Their density-of-states mass, that of one band with both spins which would hold as many carriers as all their valleys do, is 16.0 mₑ. At the edge's own wavevector, the next band of its spin lies 0.10 eV higher. Among the states within 0.1 eV of the edge, that vertical distance falls to zero. The other spin's edge lies about 0.10 eV higher.", "The remaining notes are on the crystal's structure and ground state.", "Its opposed Fe moments are equal, as in an antiferromagnet, and it counts as ferrimagnetic only because no symmetry relates their sites."], "on_the_method": {"known_error": "We have no test on magnets or on bands as narrow as its electrons' and holes', whose masses depend strongly on the functional and the U, and whose real carriers often hop as small polarons."}}, "run_times": {"this_property": ["r²SCAN+U single point with band energies, 5 runs (18 atoms, 196 k-points, spin-polarised): from 58 s (bands at 185 k-points) to 3.1 min (bands at 320 k-points) on 16 vCPUs (Intel Xeon), summing to 8.5 min.", "BoltzTraP2, band interpolation and Boltzmann transport (18 atoms, 20 bands, 517 irreducible k-points): 13 s on 4 vCPUs (AMD EPYC).", "Together these used 2.3 vCPU-hours."]}}